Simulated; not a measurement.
{"formula": "GaAl2Sb3", "space_group": "Cc", "property": "shifts of the vibrations at Γ with pressure", "method": {"name": "harmonic modes at Γ, from force constants by displacements in r²SCAN+rVV10, in cells with 2% less and more volume, with the shape and atoms relaxed", "program": "The DFT code, with our own scripts for the modes and their slopes", "known_error": "In our tests on 14 insulators without moments, half of 62 measured slopes, all under 10 cm⁻¹ per GPa, were met within 0.4, and nine in ten within 1.1."}, "notes": ["A Grüneisen parameter is −d ln ν/d ln V, and a slope is that times the frequency over the bulk modulus, both at zero pressure and 0 K.", "Under 50 cm⁻¹ neither a Grüneisen parameter nor a slope counts as a value, since a small error in the forces can change them much.", "In our tests, two codes' Grüneisen parameters differed by up to 0.15 for lines above 170 cm⁻¹, and mostly by up to 0.4 for those from 90 to 150, and none under 90 was compared. For a line near 90 cm⁻¹ that pressure softens fast, they were −5.9 and −4.4.", "Polar modes are taken at their transverse frequencies.", "The cell's angles change too, so the axes' changes needn't add up to the volume's.", "The values leave out spin–orbit coupling.", "The remaining notes are on the crystal's structure and ground state.", "The gap in r²SCAN+rVV10 is typically 20 to 30% too narrow, by our tests.", "With spin–orbit coupling a gap in r²SCAN+rVV10 is usually too narrow, so it needn't be nearer the real one than the gap without."], "values": {"highest_mode_slope_cm-1_per_GPa": 6.8, "highest_mode_gruneisen_parameter": 1.2, "least_gruneisen_parameter_of_modes_from_50_cm-1": -1.2, "modes": [{"frequency_cm-1": 49, "symmetry": "A″", "allowed_in": "Raman and infrared", "gruneisen_parameter": null, "slope_cm-1_per_GPa": null, "kinetic_energy_and_motion": "Sb 72%, Ga 19%"}, {"frequency_cm-1": 49, "symmetry": "A′", "allowed_in": "Raman and infrared", "gruneisen_parameter": null, "slope_cm-1_per_GPa": null, "kinetic_energy_and_motion": "Sb 74%, Ga 17%"}, {"frequency_cm-1": 65, "symmetry": "A″", "allowed_in": "Raman and infrared", "gruneisen_parameter": -1.1, "slope_cm-1_per_GPa": -1.2, "kinetic_energy_and_motion": "Sb 71%, Ga 20%"}, {"frequency_cm-1": 67, "symmetry": "A′", "allowed_in": "Raman and infrared", "gruneisen_parameter": -1.2, "slope_cm-1_per_GPa": -1.4, "kinetic_energy_and_motion": "Sb 78%"}, {"frequency_cm-1": 74, "symmetry": "A′", "allowed_in": "Raman and infrared", "gruneisen_parameter": -0.6, "slope_cm-1_per_GPa": -0.7, "kinetic_energy_and_motion": "Sb 72%, Ga 18%"}, {"frequency_cm-1": 78, "symmetry": "A″", "allowed_in": "Raman and infrared", "gruneisen_parameter": -0.6, "slope_cm-1_per_GPa": -0.8, "kinetic_energy_and_motion": "Sb 78%"}, {"frequency_cm-1": 92, "symmetry": "A″", "allowed_in": "Raman and infrared", "gruneisen_parameter": -0.2, "slope_cm-1_per_GPa": -0.3, "kinetic_energy_and_motion": "Sb 73%, Ga 15%"}, {"frequency_cm-1": 93, "symmetry": "A′", "allowed_in": "Raman and infrared", "gruneisen_parameter": -0.2, "slope_cm-1_per_GPa": -0.3, "kinetic_energy_and_motion": "Sb 75%"}, {"frequency_cm-1": 98, "symmetry": "A′", "allowed_in": "Raman and infrared", "gruneisen_parameter": -0.2, "slope_cm-1_per_GPa": -0.4, "kinetic_energy_and_motion": "Sb 76%"}, {"frequency_cm-1": 98, "symmetry": "A″", "allowed_in": "Raman and infrared", "gruneisen_parameter": -0.2, "slope_cm-1_per_GPa": -0.4, "kinetic_energy_and_motion": "Sb 77%"}, {"frequency_cm-1": 139, "symmetry": "A′", "allowed_in": "Raman and infrared", "gruneisen_parameter": 1.2, "slope_cm-1_per_GPa": 2.9, "kinetic_energy_and_motion": "Sb 97%"}, {"frequency_cm-1": 140, "symmetry": "A″", "allowed_in": "Raman and infrared", "gruneisen_parameter": 1.2, "slope_cm-1_per_GPa": 2.9, "kinetic_energy_and_motion": "Sb 98%"}, {"frequency_cm-1": 142, "symmetry": "A′", "allowed_in": "Raman and infrared", "gruneisen_parameter": 1.1, "slope_cm-1_per_GPa": 2.9, "kinetic_energy_and_motion": "Sb 98%"}, {"frequency_cm-1": 142, "symmetry": "A″", "allowed_in": "Raman and infrared", "gruneisen_parameter": 1.2, "slope_cm-1_per_GPa": 2.9, "kinetic_energy_and_motion": "Sb 98%"}, {"frequency_cm-1": 154, "symmetry": "A″", "allowed_in": "Raman and infrared", "gruneisen_parameter": 0.9, "slope_cm-1_per_GPa": 2.3, "kinetic_energy_and_motion": "Sb 97%"}, {"frequency_cm-1": 202, "symmetry": "A′", "allowed_in": "Raman and infrared", "gruneisen_parameter": 1.44, "slope_cm-1_per_GPa": 5.1, "kinetic_energy_and_motion": "Ga 70%, Sb 28%; stretches Ga–Sb"}, {"frequency_cm-1": 203, "symmetry": "A″", "allowed_in": "Raman and infrared", "gruneisen_parameter": 1.42, "slope_cm-1_per_GPa": 5.1, "kinetic_energy_and_motion": "Ga 73%, Sb 25%; stretches Ga–Sb"}, {"frequency_cm-1": 205, "symmetry": "A′", "allowed_in": "Raman and infrared", "gruneisen_parameter": 1.48, "slope_cm-1_per_GPa": 5.3, "kinetic_energy_and_motion": "Ga 68%, Sb 29%; stretches Ga–Sb"}, {"frequency_cm-1": 207, "symmetry": "A″", "allowed_in": "Raman and infrared", "gruneisen_parameter": 1.41, "slope_cm-1_per_GPa": 5.1, "kinetic_energy_and_motion": "Ga 69%, Sb 29%; stretches Ga–Sb"}, {"frequency_cm-1": 209, "symmetry": "A″", "allowed_in": "Raman and infrared", "gruneisen_parameter": 1.51, "slope_cm-1_per_GPa": 5.5, "kinetic_energy_and_motion": "Ga 65%, Sb 34%; stretches Ga–Sb"}, {"frequency_cm-1": 213, "symmetry": "A′", "allowed_in": "Raman and infrared", "gruneisen_parameter": 1.54, "slope_cm-1_per_GPa": 5.8, "kinetic_energy_and_motion": "Ga 60%, Sb 40%; stretches Ga–Sb"}, {"frequency_cm-1": 298, "symmetry": "A″", "allowed_in": "Raman and infrared", "gruneisen_parameter": 1.45, "slope_cm-1_per_GPa": 7.6, "kinetic_energy_and_motion": "Al 89%; stretches Al–Sb"}, {"frequency_cm-1": 300, "symmetry": "A″", "allowed_in": "Raman and infrared", "gruneisen_parameter": 1.48, "slope_cm-1_per_GPa": 7.8, "kinetic_energy_and_motion": "Al 86%; stretches Al–Sb"}, {"frequency_cm-1": 300, "symmetry": "A′", "allowed_in": "Raman and infrared", "gruneisen_parameter": 1.43, "slope_cm-1_per_GPa": 7.5, "kinetic_energy_and_motion": "Al 87%; stretches Al–Sb"}, {"frequency_cm-1": 303, "symmetry": "A′", "allowed_in": "Raman and infrared", "gruneisen_parameter": 1.4, "slope_cm-1_per_GPa": 7.5, "kinetic_energy_and_motion": "Al 88%; stretches Al–Sb"}, {"frequency_cm-1": 304, "symmetry": "A″", "allowed_in": "Raman and infrared", "gruneisen_parameter": 1.41, "slope_cm-1_per_GPa": 7.5, "kinetic_energy_and_motion": "Al 87%; stretches Al–Sb"}, {"frequency_cm-1": 307, "symmetry": "A′", "allowed_in": "Raman and infrared", "gruneisen_parameter": 1.31, "slope_cm-1_per_GPa": 7.1, "kinetic_energy_and_motion": "Al 86%; stretches Al–Sb"}, {"frequency_cm-1": 310, "symmetry": "A′", "allowed_in": "Raman and infrared", "gruneisen_parameter": 1.36, "slope_cm-1_per_GPa": 7.4, "kinetic_energy_and_motion": "Al 83%, Sb 17%; stretches Al–Sb"}, {"frequency_cm-1": 312, "symmetry": "A″", "allowed_in": "Raman and infrared", "gruneisen_parameter": 1.34, "slope_cm-1_per_GPa": 7.3, "kinetic_energy_and_motion": "Al 86%; stretches Al–Sb"}, {"frequency_cm-1": 317, "symmetry": "A′", "allowed_in": "Raman and infrared", "gruneisen_parameter": 1.2, "slope_cm-1_per_GPa": 6.7, "kinetic_energy_and_motion": "Al 84%, Sb 16%; stretches Al–Sb"}, {"frequency_cm-1": 317, "symmetry": "A″", "allowed_in": "Raman and infrared", "gruneisen_parameter": 1.19, "slope_cm-1_per_GPa": 6.6, "kinetic_energy_and_motion": "Al 84%, Sb 16%; stretches Al–Sb"}, {"frequency_cm-1": 319, "symmetry": "A′", "allowed_in": "Raman and infrared", "gruneisen_parameter": 1.2, "slope_cm-1_per_GPa": 6.7, "kinetic_energy_and_motion": "Al 87%; stretches Al–Sb"}, {"frequency_cm-1": 323, "symmetry": "A″", "allowed_in": "Raman and infrared", "gruneisen_parameter": 1.2, "slope_cm-1_per_GPa": 6.8, "kinetic_energy_and_motion": "Al 95%; stretches Al–Sb"}], "bulk_modulus_GPa": 57, "percent_change_of_axes_for_1_percent_of_volume": {"a": 0.33, "b": 0.34, "c": 0.33}}, "structure": {"cell": {"a": 7.518, "b": 13.024, "c": 7.519, "beta": 109.38}, "sites": [["Ga", "4a", 0, 0.0828, 0], ["Al", "4a", -0.0003, 0.2496, 0.5], ["Al", "4a", 0.0005, 0.4165, 1.0003], ["Sb", "4a", 0.1244, 0.0826, 0.3736], ["Sb", "4a", 0.1244, 0.2489, 0.8752], ["Sb", "4a", 0.1266, 0.4166, 0.3756]], "relaxed_in": "r²SCAN+rVV10", "starting_structure": "a calculated one from the Alexandria database"}, "ground_state": {"method": "r²SCAN+rVV10", "program": "dft", "energy_above_hull_meV_per_atom": 3, "magnetic_order": "none"}, "notes_on_the_results": {"notes": ["A separate calculation of its harmonic spectrum, by frozen waves, found no imaginary mode at its own wavevectors."]}, "run_times": {"this_property": ["r²SCAN+rVV10 relaxation in a fixed cell, 7 runs (12 atoms, 5×5×5 k-mesh): from 13 s (3 steps) to 53 s (4 steps) on 16 vCPUs, summing to 3.9 min.", "r²SCAN+rVV10 finite-difference Γ-point phonons with their ground state, 4 runs (12 atoms): from 3.1 min (4×4×4 k-mesh) to 26 min (294 k-points) on 16 vCPUs, summing to 47 min.", "Together these used 14 vCPU-hours."]}}